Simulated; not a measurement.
{"formula": "Ag2AuIn", "space_group": "I4/mmm", "property": "relaxed structure and formation energy", "method": {"name": "r²SCAN", "program": "dft", "known_error": "On alloys and other crystals with few anions or none in our tests, it missed measured formation enthalpies by 0.05 eV per atom and volumes by 1.5% on average. Its competing phases and elements may have used any of our builds. Put on one zero, their energies agreed within 0.13 meV per atom in nine of ten, but about one magnetic run in fifty ended in another state."}, "notes": ["A learned potential took the relaxation's first steps, and DFT finished it. No distortion of lower symmetry was looked for, except any that an order of spins or orbitals brings, so the crystal may be unstable against one.", "The values with spin–orbit coupling rest on a further run, with no atom moved. All the others leave it out.", "The hull is built from a list of measured and predicted phases of these elements, in the same method. Most of those were relaxed by a learned potential and then loosely by DFT, which in a few left the potential's cell as it was.", "In our tests the cohesive energies of 22 transition metals missed by 0.4 eV per atom on average, and a compound carries its elements' errors in proportion.", "The states at the Fermi level are averaged over about 0.1 eV.", "The formation energy is relative to fcc Ag, fcc Au and tetragonal In.", "Our list of phases has no other structure of this formula, so none was compared."], "structure": {"cell": {"a": 4.088, "c": 8.792}, "sites": [["Ag", "4d", 0, 0.5, 0.25], ["Au", "2a", 0, 0, 0], ["In", "2b", 0, 0, 0.5]], "relaxed_in": "r²SCAN", "before_relaxation": {"source": "a calculated one from the Alexandria database", "space_group": "Immm", "cell": {"a": 4.087, "b": 4.19, "c": 8.863}, "sites": [["Ag", "4i", 0, 0, 0.2497], ["Au", "2b", 0, 0.5, 0.5], ["In", "2d", 0.5, 0, 0.5]]}}, "values": {"formation_energy_eV_per_atom": -0.121, "energy_above_hull_meV_per_atom": 27, "cohesive_energy_eV_per_atom": 3.01, "band_gap_eV": 0.0, "states_at_fermi_level_per_eV_per_atom": 0.27, "unenhanced_sommerfeld_coefficient_mJ_per_K2_per_mol_of_atoms": 0.64, "density_g_per_cm3": 11.93, "volume_Å3_per_atom": 18.36, "magnetic_order": "none", "formation_energy_with_spin_orbit_eV_per_atom": -0.122, "band_gap_with_spin_orbit_eV": 0.0, "states_at_fermi_level_with_spin_orbit_per_eV_per_atom": 0.27, "dimensions_of_bonding": 3, "is_polar": false, "nearest_neighbours_Å": {"Ag–Ag": 2.89, "Au–In": 2.89}, "neighbours": {"Ag": "4 Ag at 2.89 Å, 4 Au at 3.00 Å and 4 In at 3.00 Å [cuboctahedron]", "Au": "4 In at 2.89 Å and 8 Ag at 3.00 Å [cuboctahedron]", "In": "4 Au at 2.89 Å and 8 Ag at 3.00 Å [cuboctahedron]"}, "lowest_mixture_of_other_formulas": [{"formula": "Ag3Au", "space_group": "Pm-3m", "share_of_atoms": 0.4, "formation_energy_eV_per_atom": -0.059, "structure_is_from": "the Materials Project"}, {"formula": "AuIn2", "space_group": "Fm-3m", "share_of_atoms": 0.375, "formation_energy_eV_per_atom": -0.312, "structure_is_from": "the Materials Project"}, {"formula": "Ag8Au", "space_group": "I4/mmm", "share_of_atoms": 0.225, "formation_energy_eV_per_atom": -0.03, "structure_is_from": "Alexandria"}], "energy_above_that_mixture_meV_per_atom": 27}, "notes_on_the_results": {"notes": ["The crystal's relaxation began in space group Immm with 4 atoms in the primitive cell, and ended within 0.03 Å of the higher symmetry of space group I4/mmm.", "The relaxed crystal is itself among the listed phases, one from Alexandria.", "No lower state came from starting with parallel spins."]}, "run_times": {"relaxation_and_ground_state": ["The learned potential PET-MAD, first guess at the structure, which DFT may not use (4 atoms): 13 s on 4 vCPUs (Intel Xeon).", "r²SCAN single point, 4 runs (4 atoms): from 4 s (432 k-points, light settings) to 10 s (432 k-points, spin-polarised, light settings) on 4 vCPUs, summing to 29 s.", "r²SCAN relaxation, 2 runs (4 atoms): 21 s (600 k-points, 8 steps) and 61 s (3,072 k-points, 6 steps) on 4 vCPUs (Intel Xeon).", "r²SCAN single point with band energies (4 atoms, 600 k-points, bands at 485 k-points): 23 s on 4 vCPUs (Intel Xeon Platinum 8175M).", "r²SCAN single point with density of states (4 atoms, 2,000 k-points): 12 s on 4 vCPUs (Intel Xeon 6975P-C).", "r²SCAN+SOC single point with density of states (4 atoms, 2,000 k-points): 73 s on 4 vCPUs (Intel Xeon 6975P-C).", "Together these used 15 vCPU-minutes."]}}